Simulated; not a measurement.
{"formula": "YCo2B6", "space_group": "Immm", "property": "orbital make-up of the electronic states", "method": {"name": "r²SCAN, with Löwdin's projections of the states", "program": "our DFT code", "known_error": "In our tests on 61 crystals, our DFT code and VASP agreed within 0.05 eV on a centre and 1 point on a share nine times in ten, but another choice of orbitals often changes a share by 10 to 60% of itself, and typically moves a centre by 0.1 eV, or by 0.3 for an early metal's d and 0.7 for a metal's p."}, "notes": ["Our DFT code projects the states on free atoms' orbitals, made orthogonal by Löwdin's method, and our own script averages over energy, so counts and shares are approximate.", "A shell's centre is the mean energy of the middle 80% of its filled states, over all its element's atoms, and its marks are the means around their 10% and 90% points. Its count includes its share of the bonds, so a formally empty shell has one too.", "Energies are from the Fermi level, and states are counted down to −12 eV, or −17 for Y 4d and B 2p. A shell may have gaps between its marks, so its centre is a mean and needn't be a level. Weight in a distant band can pull a mark far out, and the centre too.", "Densities of states are of both spins, and are converged to about 5%, except beside narrow peaks and in dips. Those at the Fermi level are averaged over about 0.1 eV, so beside a steep edge they take in its tail.", "The rest of the states lies in shells that aren't named, such as most elements' outer s, or in no orbital, as between the atoms. Most metals' empty p shells aren't projected on, so their neighbours' counts and shares take in part of that weight.", "The d shell of Y is wide enough to take in part of the neighbours' states, so its weight in the filled states and at the Fermi level can be too high.", "The remaining notes are on the crystal's structure and ground state.", "r²SCAN puts the magnetic metals Cr, Fe and Co too low in energy beside many of their compounds, so one that has been made can seem unstable, most of all where that element is among its competing phases."], "structure": {"cell": {"a": 3.128, "b": 6.147, "c": 8.206}, "sites": [["Y", "2a", 0, 0, 0], ["Co", "4j", 0.5, 0, 0.3408], ["B", "4h", 0, 0.1448, 0.5], ["B", "8l", 0, 0.2354, 0.3048]], "relaxed_in": "r²SCAN", "starting_structure": "a calculated one from the Open Quantum Materials Database"}, "values": {"filled_shells": {"Y 4d": {"electrons_per_atom": 2.0, "centre_eV": -4.51, "lower_mark_eV": -10.8, "upper_mark_eV": -1.3}, "Co 3d": {"electrons_per_atom": 7.8, "centre_eV": -2.72, "lower_mark_eV": -5.6, "upper_mark_eV": -0.8}, "B 2p": {"electrons_per_atom": 2.6, "centre_eV": -5.5, "lower_mark_eV": -10.4, "upper_mark_eV": -1.8}}, "states_at_the_fermi_level_per_eV_per_atom": 0.26, "mean_states_per_eV_per_atom_in_ranges_from_the_fermi_level": {"−1.5 to 0 eV": 0.43, "−0.3 to 0 eV": 0.32, "0 to 0.3 eV": 0.32, "0 to 1.5 eV": 0.28}, "shares_at_the_fermi_level_percent": {"Co 3d": 58, "B 2p": 33, "Y 4d": 6, "the rest": 3}, "states_at_the_fermi_level_per_eV_per_atom_of_its_element": {"Y 4d": 0.13, "Co 3d": 0.68, "B 2p": 0.13}}, "ground_state": {"method": "r²SCAN", "program": "our DFT code", "energy_above_hull_meV_per_atom": 40, "magnetic_order": "none"}, "notes_on_the_results": {"notes": ["Within 1.5 eV of the Fermi level the density of states, per eV and atom and averaged over about 0.1 eV, is highest (0.71) at the lower end of that range. Within 1.5 eV of the Fermi level it is lowest (0.16) at +1.10 eV."]}, "run_times": {"this_property": ["Our DFT code, r²SCAN single point with density of states (9 atoms, 13×13×13 k-mesh, 23×23×23 k-mesh for the density of states): 36 s on 16 vCPUs (AMD EPYC)."]}}